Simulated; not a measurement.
{"formula": "SrNH", "space_group": "Pnma", "property": "point defect", "of": {"defect": "S on N's site"}, "method": {"name": "r²SCAN supercell at one k-point, searched from several starting structures in PBEsol, relaxed in VASP, given its energies by single points in our DFT code, corrected for its size, and set against HSE06's band edges", "program": "VASP 6.6.1 for the supercells' structures, with our DFT code for their energies, our DFT code for the band edges and the permittivity, and pydefect 0.10.1 for the correction", "known_error": "Twenty donors' levels were 0.15 eV from measured ones on average, but the seven deeper than 0.1 eV were 0.4 off and the worst 1.4; formation energies were 0.5 eV off for Schottky and Frenkel pairs, nearly all in halides, and a like calculation of neutral oxygen vacancies was 0.8 eV off. All those tests but the oxygen vacancies' had VASP's energies for the supercells, and not our DFT code's. The cells weren't relaxed again in our DFT code, which would usually change the energies only slightly."}, "notes": ["Charges from +1 to −1 were calculated, in a supercell of 72 atoms whose images lie 10.2 Å apart. There, at one mean-value k-point, away from Γ, VASP relaxed 13 defect structures with PBEsol, and then, with r²SCAN, the best at each charge that the defect held. A relaxation stops, often at its first step in the second functional, once it is predicted to gain under 4 meV more in the first or 8 meV in the second, and that gain is counted. One that runs out of steps may have up to 50 meV left. The size correction (after Kumagai and Oba) uses a static permittivity of 18 to 45 by axis.", "The remaining notes are on the crystal's structure and ground state.", "The gap in r²SCAN is typically 20 to 30% too narrow, by our tests."], "caution": "Some of these results are doubtful; see the notes after them.", "structure": {"cell": {"a": 7.535, "b": 3.945, "c": 5.6}, "sites": [["Sr", "4c", 0.1472, 0.25, 0.1918], ["N", "4c", 0.1156, 0.25, 0.7371], ["H", "4c", 0.018, 0.25, 0.6084]], "relaxed_in": "r²SCAN", "starting_structure": "a calculated one from the Materials Project"}, "values": {"host_band_gap_eV": 3.17, "stable_charges": [1, -1], "further_charges_may_be_stable": true, "transition_levels": [{"charges": "+1/-1", "above_valence_band_eV": 2.53, "below_conduction_band_eV": 0.65}], "formation_energy_with_fermi_level_at_valence_band_top_eV": {"+1": -0.72, "-1": 4.34}, "formation_energy_with_fermi_level_in_mid_gap_eV": 0.87, "growth_for_these_energies": {"favours_the_defect": "most", "chemical_potentials_from_elements_at_0_K_eV": {"S": -4.21, "N": -1.03}, "in_equilibrium_with": ["H₂ gas at 1000 K and 1 bar", "solid SrS from the Materials Project"]}}, "ground_state": {"method": "r²SCAN", "program": "our DFT code", "energy_above_hull_meV_per_atom": 0, "magnetic_order": "none"}, "notes_on_the_results": {"notes": ["Aligned by the mean electrostatic potential, HSE06's valence-band top lies 0.55 eV below r²SCAN's, and its conduction-band bottom 0.23 eV above r²SCAN's, whose gap is 2.38 eV with the supercell's settings. Unless it is said below, a deep level stays put while those edges move, so its depth changes by that edge's shift.", "The formation energies and levels are from single points in our DFT code with r²SCAN, at the same k-point, on the structures that VASP relaxed: the perfect cell's and the defect's at charges of +1, 0 and −1. The elements' energies are our DFT code's too, as the chemical potentials are. The structures, the spins, the orbitals that decide which states count and the trapped electron's binding are VASP's. So are r²SCAN's own gap and band edges above.", "The level (+1/−1) is where those two charges cross, but the charge 0 may be stable between them, since the search for a trapped electron found only one that has at most a quarter of its orbital on any one atom, and whose depth this method can't give. The charge of −1 may not be stable at all, since the state at a charge of 0 may lie lower.", "At a charge of +1, it has 2 H at 2.44 to 2.64 Å and 6 Sr at 2.88 to 3.00 Å, where N had 1 H at 1.03 Å and 6 Sr at 2.56 to 3.06 Å, and one H atom has moved 1.8 Å away from the defect's site. At a charge of −1, it has 4 H at 2.60 to 3.04 Å and 6 Sr at 2.75 to 3.08 Å, where N had 1 H at 1.03 Å and 6 Sr at 2.56 to 3.06 Å, and lies 0.4 Å off the site, and 2 H atoms have moved 1.0 to 1.2 Å off their sites.", "These further numbers aren't settled. A state at a charge of 0 isn't counted, since a carrier might trap itself more deeply. If it is counted, then by r²SCAN's own states, at +1, 0 and −1, (+1/0) lies 0.77 eV inside the conduction band. At a charge of 0 the search for a trapped electron found one that is bound by 0.19 eV, but only 17% of it lies on its leading atom. The distortion that traps the electron costs 0.93 eV, so that its light would peak at 2.06 eV.", "H₂ and N₂ are taken as no richer than at 1000 K and 1 bar, and all else is at 0 K. With the Fermi level less than 0.72 eV above the valence-band top its energy is below zero, so it would form until it had pushed the Fermi level back. The supercell's shape and volume were held, and the strain around this S reaches its images, so the formation energies may be too high or too low.", "Only the nearest neighbours are listed, so longer bonds may be left out. HSE06 often makes so wide a gap too narrow, by a few tenths of an eV or, in the widest, by over 2 eV, so levels may lie further from one edge or both than is given, and one just inside the true gap may be missed. The edges' error also passes into the formation energies of charged states, and of those with a shallow or localised carrier.", "The remaining notes are on the crystal's structure and ground state.", "Learned potentials relaxed some other structures of this formula and put them higher, and DFT didn't calculate them, so one may still be lower."]}, "run_times": {"this_property": ["Our DFT code, r²SCAN single point (12 atoms, 48 k-points): 6 s on 4 vCPUs (Intel Xeon).", "Our DFT code, HSE06 single point with band energies (12 atoms, 64 k-points, bands at 1 k-point): 32 s on 16 vCPUs (AMD EPYC).", "Our DFT code, r²SCAN single point with band energies (12 atoms, 108 k-points, bands at 4 k-points): 8 s on 4 vCPUs (Intel Xeon).", "Our DFT code, r²SCAN DFPT Γ-point phonons, permittivity and Born charges with their ground state (12 atoms, 96 k-points, further k-points of its own for the field's response): 24 s on 16 vCPUs (AMD EPYC).", "pydefect, finite-size charge corrections, 22 runs: 2 to 5 s each on 4 vCPUs, summing to 70 s.", "Our DFT code, r²SCAN single point, 4 runs (72 atoms, 1 k-point): from 24 s (charged cell) to 49 s (spin-polarised) on 4 vCPUs (Intel Xeon), summing to 2.1 min.", "Its runs, timed or not, include those on the perfect crystal, and any on an element, but not those behind its hull of competing phases."]}}